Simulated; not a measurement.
{"formula": "RbReO2F4", "space_group": "P-42_1m", "property": "relaxed structure and formation energy", "method": {"name": "r²SCAN+rVV10", "program": "our DFT code", "known_error": "On layered crystals in our tests, it missed measured formation enthalpies by 0.08 eV per atom and volumes by 1.9% on average; but in 131 F-rich crystals, r²SCAN+rVV10, mostly without a U, made every volume smaller than the measured one, by 6% on average. Its competing phases and elements may have used any of our builds. Put on one zero, their energies agreed within 0.13 meV per atom in nine of ten, but about one magnetic run in fifty ended in another state."}, "notes": ["The values with spin–orbit coupling rest on a further run, with no atom moved. All the others leave it out. In our tests on six compounds, our DFT code and VASP differed by 0.01 eV per atom on average in the coupling's effect on the formation energy.", "The hull is built from a list of measured and predicted phases of these elements, in the same method. Most of those were relaxed by a learned potential and then loosely by DFT, which in a few left the potential's cell as it was.", "In our tests the cohesive energies of 22 transition metals missed by 0.4 eV per atom on average, and a compound carries its elements' errors in proportion.", "A label such as F1 counts that element's sites, in the structure's order.", "The formation energy is relative to bcc Rb, hcp Re, O₂ molecules and F₂ molecules.", "The gap of a halide in r²SCAN+rVV10 is typically 25 to 35% too narrow, by our tests.", "With spin–orbit coupling a gap in r²SCAN+rVV10 is usually too narrow, so it needn't be nearer the real one than the gap without."], "caution": "Some of these results are doubtful; see the notes after them.", "values": {"formation_energy_eV_per_atom": -2.437, "energy_above_hull_meV_per_atom": 14, "cohesive_energy_eV_per_atom": 4.7, "band_gap_eV": 3.82, "gap_is_direct": false, "least_direct_gap_eV": 3.83, "density_g_per_cm3": 4.1, "volume_Å3_per_atom": 19.22, "magnetic_order": "none", "formation_energy_with_spin_orbit_eV_per_atom": -2.427, "band_gap_with_spin_orbit_eV": 3.7, "least_direct_gap_with_spin_orbit_eV": 3.71, "dimensions_of_bonding": 2, "is_polar": false, "nearest_neighbours_Å": {"Re–O": 1.69, "Re–F": 1.87, "Rb–F": 2.68}, "neighbours": {"Rb": "6 F (2 at 2.68 and 4 at 2.80 Å)", "Re": "2 O at 1.69 Å (103° apart) and 4 F (2 at 1.87 and 2 at 2.01 Å) [ReO₂F₄ octahedron, uneven bonds, angles 77 to 103°]", "O": "1 Re at 1.69 Å", "F1": "1 Re at 2.01 Å and 2 Rb at 2.80 Å", "F2": "1 Re at 1.87 Å and 1 Rb at 2.68 Å"}, "lowest_mixture_of_other_formulas": [{"formula": "RbRe2O4F7", "space_group": "P2/c", "share_of_atoms": 0.875, "formation_energy_eV_per_atom": -2.367, "structure_is_by_analogy": true}, {"formula": "RbF", "space_group": "Fm-3m", "share_of_atoms": 0.125, "formation_energy_eV_per_atom": -2.916, "structure_is_from": "the Materials Project"}], "energy_above_that_mixture_meV_per_atom": -2}, "structure": {"cell": {"a": 5.705, "c": 9.448}, "sites": [["Rb", "2c", 0, 0.5, 0.1169], ["Re", "2c", 0, 0.5, 0.686], ["O", "4e", 0.1639, 0.6639, 0.5752], ["F", "4e", 0.1549, 0.6549, 0.8522], ["F", "4e", 0.2714, 0.7714, 0.281]], "relaxed_in": "r²SCAN+rVV10", "before_relaxation": {"source": "a calculated one, made by putting other elements into a structure from the Materials Project or the Crystallography Open Database and relaxing it with the learned potential PET-OMat", "space_group": "P-42_1m", "cell": {"a": 5.956, "c": 10.712}, "sites": [["Rb", "2c", 0, 0.5, 0.1124], ["Re", "2c", 0, 0.5, 0.7257], ["O", "4e", 0.1591, 0.6591, 0.6255], ["F", "4e", 0.1514, 0.6514, 0.8733], ["F", "4e", 0.2763, 0.7763, 0.2474]]}}, "notes_on_the_results": {"notes": ["DFT reaches this structure both by itself and after a learned potential has taken the relaxation's first steps. No distortion of lower symmetry was looked for, except any that an order of spins or orbitals brings, so the crystal may be unstable against one.", "The crystal's relaxation moved far from the starting structure.", "The strongest bonds, judged by their lengths, form layers, and the shortest contact between those is O–F at 2.91 Å.", "The crystal lies 14 meV per atom above another structure of this formula, one built by analogy with a form of LiReO₂F₄, in space group Cm. That structure has a formation energy of −2.452 eV per atom and 17.5 Å³ per atom, and is listed with 16 atoms in its primitive cell. On its own mesh of k-points, that structure's gap is 3.4 eV in r²SCAN+rVV10.", "No moments survive from a start with parallel spins.", "The band gap is indirect, from Z to M. The least direct gap lies at A."]}, "run_times": {"relaxation_and_ground_state": ["The learned potential PET-MAD, first guess at the structure, which DFT may not use (16 atoms): 12 s on 4 vCPUs (Intel Xeon).", "Our DFT code, r²SCAN+rVV10 single point, 3 runs (16 atoms, 36 k-points): from 6 s to 14 s (spin-polarised) on 4 vCPUs (AMD EPYC), summing to 31 s.", "Our DFT code, r²SCAN+rVV10 relaxation, 3 runs (16 atoms): from 9 s (36 k-points, 2 steps) to 25 s (36 k-points, 8 steps) on 4 vCPUs (AMD EPYC), summing to 52 s.", "Our DFT code, r²SCAN+rVV10 relaxation (16 atoms, 128 k-points, 2 steps): 9 s on 16 vCPUs (AMD EPYC).", "Our DFT code, r²SCAN+rVV10 single point with band energies (16 atoms, 36 k-points, bands at 42 k-points): 14 s on 16 vCPUs (AMD EPYC).", "Our DFT code, r²SCAN+rVV10 single point with band energies (16 atoms, 36 k-points, bands at 22 k-points): 26 s on 4 vCPUs (Intel Xeon).", "Our DFT code, r²SCAN+rVV10+SOC single point with band energies, 2 runs (16 atoms, 36 k-points): 9 s (bands at 12 k-points) and 13 s (with a search for the band edges over many further k-points) on 16 vCPUs (AMD EPYC).", "Together these used 20 vCPU-minutes."]}}